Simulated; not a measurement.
{"material": "monolayer SnS₂ on Ti(11-20)", "family": "contacts to monolayer semiconductors", "design": {"channel": "SnS2", "contact": "Ti", "face": "(11-20)"}, "system": "monolayer SnS₂ on Ti(11-20)", "channel": "SnS₂", "contact": "Ti", "contact_structure": "hcp", "contact_face": "(11-20)", "method": "One unstrained sheet on a slab of the contact, relaxed in r²SCAN+rVV10 by our DFT code, with 0.1 eV of Gaussian smearing, from a structure that the learned potential PET-MAD had chosen and relaxed. The free sheet's HSE06 band edges, with spin–orbit shifts from r²SCAN in VASP, are placed by the electrostatic potential at the sheet's innermost atoms. The values are the cells' weighted mean.", "check_against_measurements": {"summary": "Against published spectra of 18 monolayers on clean conductors (such as those of Bruix et al.), hole barriers were 0.20 eV off (root mean square, and 0.64 at worst), and the change from one channel to another 0.13 eV off, while three monolayer transistors' electron barriers (Xing et al. and Liu et al.) were 0.16 to 0.63 eV under the calculated ones. The change from one contact to another is much less sure: in those spectra it was 0.23 eV off, no better than predicting no change (0.20), and in devices, mostly of thicker flakes that were calculated as one sheet, it was 0.34 eV off against 0.42, a gain that rests on one laboratory's series, with only 5 of 14 large calculated changes measured at half their size or more. One more measured contact gave no result, as its relaxation didn't settle. A later comparison, with one spectrum each of MoSSe, WSSe, PtTe₂, phosphorene, arsenene and PbI₂ (such as that of Sakano et al.), was worse: their hole barriers were 0.38 eV off (0.73 for phosphorene), and a change of channel 0.41 eV, against 0.73 for predicting none. Beyond those, only the dichalcogenides of Mo and W, PtSe₂, InSe and GaSe were compared. The other properties, the metallic compounds and most of the other contacts weren't.", "properties": {"electron barrier": {"bar": "missed, with an error of 0.23 eV in a change of contact in spectra, against 0.20 for predicting no change, though it met the bar in devices and, over all the spectra, for a change of channel", "least_change_taken_as_resolved": "0.45 eV"}, "hole barrier": {"bar": "missed, with an error of 0.23 eV in a change of contact in spectra, against 0.20 for predicting no change, though it met the bar in devices and, over all the spectra, for a change of channel", "least_change_taken_as_resolved": "0.45 eV"}}, "failed": {"a barrier's change between two contacts, against spectra": "an error in a change of 0.23 eV, against a bar of 0.40 and 0.20 for predicting no change, though it beat that against devices"}}, "limits": "This is an ideal, clean and static contact to an undoped sheet, unlike a metal that is evaporated straight onto one. The free sheet's edges are moved rigidly, which leaves out the contact's screening of the gap and the mixing of their states. Barriers read from transistors can be far lower. Only pure Fe, Co and Ni have spin, and no charge density wave is looked for, though a contact's free top layer can relax into one. The sheet can shift one thin slab's work function by up to about 0.3 eV.", "caution": "Some of these results are doubtful; see the notes after them.", "definitions": "The electron barrier is the sheet's conduction edge less the Fermi level, and the hole barrier the Fermi level less its valence edge. The spacing is between the two facing planes of atoms. The work of separation parts the two without letting either relax.", "free_sheet": {"structure": "1T", "lattice_A": [3.655, 3.655], "ionisation_energy_eV": 7.399, "electron_affinity_eV": 4.935}, "values": {"electron_barrier_eV": 0.178, "hole_barrier_eV": 2.286, "work_function_of_slab_underside_eV": 3.269, "vacuum_level_change_on_adding_sheet_eV": 1.895, "rigid_work_of_separation_J_per_m2": 10.476, "spacing_between_outer_planes_A": 0.743}, "cells": [{"contact_thickness": "6 planes", "contact_strains": [0.0129, -0.026], "area_A2": 208.27, "weight": 0.5, "values": {"electron_barrier_eV": 0.171, "hole_barrier_eV": 2.292, "work_function_of_slab_underside_eV": 3.258, "vacuum_level_change_on_adding_sheet_eV": 1.898, "rigid_work_of_separation_J_per_m2": 10.47, "spacing_between_outer_planes_A": 0.745}, "largest_force_eV_per_A": 0.036, "structure_from_learned_potential": {"cell_A": [[-10.966, 0.0, 0.0], [-3.655, -18.993, 0.0], [0.0, 0.0, 27.611]], "symbols": ["Sn", "S", "S", "Sn", "S", "S", "Sn", "S", "S", "Sn", "S", "S", "Sn", "S", "S", "Sn", "S", "S", "Sn", "S", "S", "Sn", "S", "S", "Sn", "S", "S", "Sn", "S", "S", "Sn", "S", "S", "Sn", "S", "S", "Sn", "S", "S", "Sn", "S", "S", "Sn", "S", "S", "Sn", "S", "S", "Sn", "S", "S", "Sn", "S", "S", "Ti", "Ti", "Ti", "Ti", "Ti", "Ti", "Ti", "Ti", "Ti", "Ti", "Ti", "Ti", "Ti", "Ti", "Ti", "Ti", "Ti", "Ti", "Ti", "Ti", "Ti", "Ti", "Ti", "Ti", "Ti", "Ti", "Ti", "Ti", "Ti", "Ti", "Ti", "Ti", "Ti", "Ti", "Ti", "Ti", "Ti", "Ti", "Ti", "Ti", "Ti", "Ti", "Ti", "Ti", "Ti", "Ti", "Ti", "Ti", "Ti", "Ti", "Ti", "Ti", "Ti", "Ti", "Ti", "Ti", "Ti", "Ti", "Ti", "Ti", "Ti", "Ti", "Ti", "Ti", "Ti", "Ti", "Ti", "Ti", "Ti", "Ti", "Ti", "Ti", "Ti", "Ti", "Ti", "Ti", "Ti", "Ti", "Ti", "Ti", "Ti", "Ti", "Ti", "Ti", "Ti", "Ti", "Ti", "Ti", "Ti", "Ti", "Ti", "Ti", "Ti", "Ti", "Ti", "Ti", "Ti", "Ti", "Ti", "Ti", "Ti", "Ti", "Ti", "Ti", "Ti", "Ti", "Ti", "Ti"], "positions_A": [[-21.96, -29.46, 18.889], [-22.012, -27.468, 20.513], [-20.094, -29.355, 15.233], [-18.434, -29.545, 18.788], [-18.293, -27.487, 20.325], [-16.847, -28.286, 15.266], [-20.209, -26.346, 19.056], [-20.164, -24.298, 20.602], [-18.066, -25.123, 15.242], [-14.69, -29.521, 18.653], [-14.705, -27.496, 20.228], [-13.585, -27.222, 15.278], [-16.528, -26.354, 18.835], [-16.523, -24.322, 20.399], [-14.792, -24.072, 15.22], [-18.419, -23.242, 19.043], [-18.398, -21.134, 20.508], [-15.994, -20.927, 15.221], [-20.264, -20.115, 19.066], [-20.24, -17.936, 20.432], [-17.179, -17.769, 15.236], [-12.776, -26.325, 18.998], [-12.906, -24.294, 20.563], [-10.337, -26.186, 15.255], [-14.662, -23.198, 19.041], [-14.773, -21.128, 20.558], [-11.555, -23.017, 15.234], [-16.57, -20.136, 19.014], [-16.633, -17.97, 20.4], [-12.744, -19.876, 15.211], [-18.441, -16.954, 18.886], [-18.444, -14.779, 20.261], [-18.425, -14.599, 15.247], [-11.041, -23.22, 19.163], [-11.094, -21.101, 20.611], [-8.282, -21.978, 15.241], [-12.925, -20.077, 19.127], [-12.942, -17.93, 20.539], [-9.488, -18.818, 15.251], [-14.749, -16.945, 19.0], [-14.759, -14.778, 20.388], [-13.959, -16.711, 15.222], [-16.553, -13.729, 18.881], [-16.534, -11.617, 20.347], [-15.189, -13.531, 15.231], [-11.148, -17.003, 18.953], [-11.09, -14.774, 20.231], [-10.7, -15.657, 15.26], [-12.981, -13.856, 18.769], [-12.859, -11.647, 20.076], [-11.956, -12.475, 15.263], [-9.267, -13.769, 18.726], [-9.264, -11.626, 20.137], [-8.7, -11.414, 15.264], [-0.319, 0.159, 14.448], [-6.835, -1.946, 14.465], [-2.371, -4.056, 14.456], [-8.883, -6.151, 14.48], [-4.432, -8.26, 14.484], [-10.926, -10.356, 14.555], [-6.44, -12.492, 14.48], [-12.922, -14.603, 14.496], [-8.442, -16.726, 14.486], [-10.146, -2.97, 14.436], [-5.696, -5.07, 14.468], [-1.222, -7.181, 14.492], [-7.728, -9.285, 14.489], [-3.251, -11.395, 14.492], [-9.734, -13.519, 14.515], [-5.25, -15.632, 14.469], [-11.746, -17.753, 14.478], [-3.63, -0.862, 14.476], [-5.995, -17.882, 12.758], [-8.816, -1.001, 12.741], [-4.381, -3.108, 12.764], [-10.869, -5.236, 12.749], [-6.426, -7.326, 12.771], [-1.943, -9.433, 12.786], [-8.455, -11.556, 12.783], [-3.953, -13.653, 12.763], [-10.463, -15.776, 12.776], [-1.652, -1.822, 12.744], [-8.137, -3.932, 12.747], [-3.69, -6.042, 12.758], [-10.169, -8.16, 12.784], [-5.72, -10.253, 12.759], [-12.188, -12.348, 12.783], [-7.74, -14.485, 12.765], [-3.262, -16.573, 12.754], [-9.746, -18.701, 12.769], [-8.123, -16.883, 11.327], [-3.655, -18.993, 11.327], [-6.498, -2.11, 11.327], [-2.031, -4.221, 11.327], [-8.529, -6.331, 11.327], [-4.061, -8.441, 11.327], [-10.56, -10.552, 11.327], [-6.092, -12.662, 11.327], [-12.59, -14.772, 11.327], [-3.994, -0.703, 11.327], [-10.492, -2.814, 11.327], [-6.024, -4.924, 11.327], [-1.557, -7.034, 11.327], [-8.055, -9.145, 11.327], [-3.588, -11.255, 11.327], [-10.086, -13.365, 11.327], [-5.618, -15.476, 11.327], [-12.116, -17.586, 11.327], [-10.356, -15.828, 9.826], [-5.889, -17.938, 9.826], [-8.732, -1.055, 9.826], [-4.264, -3.166, 9.826], [-10.762, -5.276, 9.826], [-6.295, -7.386, 9.826], [-1.828, -9.496, 9.826], [-8.326, -11.607, 9.826], [-3.858, -13.717, 9.826], [-9.883, -18.641, 9.826], [-1.76, -1.759, 9.826], [-8.258, -3.869, 9.826], [-3.791, -5.979, 9.826], [-10.289, -8.09, 9.826], [-5.821, -10.2, 9.826], [-12.319, -12.31, 9.826], [-7.852, -14.421, 9.826], [-3.384, -16.531, 9.826], [-12.59, -14.772, 8.349], [-8.123, -16.883, 8.349], [-3.655, -18.993, 8.349], [-6.498, -2.11, 8.349], [-2.031, -4.221, 8.349], [-8.529, -6.331, 8.349], [-4.061, -8.441, 8.349], [-10.56, -10.552, 8.349], [-6.092, -12.662, 8.349], [-12.116, -17.586, 8.349], [-3.994, -0.703, 8.349], [-10.492, -2.814, 8.349], [-6.024, -4.924, 8.349], [-1.557, -7.034, 8.349], [-8.055, -9.145, 8.349], [-3.588, -11.255, 8.349], [-10.086, -13.365, 8.349], [-5.618, -15.476, 8.349], [-3.858, -13.717, 7.0], [-10.356, -15.828, 7.0], [-5.889, -17.938, 7.0], [-8.732, -1.055, 7.0], [-4.264, -3.166, 7.0], [-10.762, -5.276, 7.0], [-6.295, -7.386, 7.0], [-1.828, -9.496, 7.0], [-8.326, -11.607, 7.0], [-3.384, -16.531, 7.0], [-9.883, -18.641, 7.0], [-1.76, -1.759, 7.0], [-8.258, -3.869, 7.0], [-3.791, -5.979, 7.0], [-10.289, -8.09, 7.0], [-5.821, -10.2, 7.0], [-12.319, -12.31, 7.0], [-7.852, -14.421, 7.0]]}, "structure_after_dft": {"cell_A": [[-10.966, 0.0, 0.0], [-3.655, -18.993, 0.0], [0.0, 0.0, 27.611]], "symbols": ["Sn", "S", "S", "Sn", "S", "S", "Sn", "S", "S", "Sn", "S", "S", "Sn", "S", "S", "Sn", "S", "S", "Sn", "S", "S", "Sn", "S", "S", "Sn", "S", "S", "Sn", "S", "S", "Sn", "S", "S", "Sn", "S", "S", "Sn", "S", "S", "Sn", "S", "S", "Sn", "S", "S", "Sn", "S", "S", "Sn", "S", "S", "Sn", "S", "S", "Ti", "Ti", "Ti", "Ti", "Ti", "Ti", "Ti", "Ti", "Ti", "Ti", "Ti", "Ti", "Ti", "Ti", "Ti", "Ti", "Ti", "Ti", "Ti", "Ti", "Ti", "Ti", "Ti", "Ti", "Ti", "Ti", "Ti", "Ti", "Ti", "Ti", "Ti", "Ti", "Ti", "Ti", "Ti", "Ti", "Ti", "Ti", "Ti", "Ti", "Ti", "Ti", "Ti", "Ti", "Ti", "Ti", "Ti", "Ti", "Ti", "Ti", "Ti", "Ti", "Ti", "Ti", "Ti", "Ti", "Ti", "Ti", "Ti", "Ti", "Ti", "Ti", "Ti", "Ti", "Ti", "Ti", "Ti", "Ti", "Ti", "Ti", "Ti", "Ti", "Ti", "Ti", "Ti", "Ti", "Ti", "Ti", "Ti", "Ti", "Ti", "Ti", "Ti", "Ti", "Ti", "Ti", "Ti", "Ti", "Ti", "Ti", "Ti", "Ti", "Ti", "Ti", "Ti", "Ti", "Ti", "Ti", "Ti", "Ti", "Ti", "Ti", "Ti", "Ti", "Ti", "Ti", "Ti", "Ti"], "positions_A": [[-21.975, -29.445, 18.642], [-22.002, -27.46, 20.275], [-20.079, -29.367, 15.259], [-18.398, -29.564, 18.555], [-18.275, -27.52, 20.119], [-16.851, -28.3, 15.282], [-20.172, -26.328, 18.85], [-20.152, -24.333, 20.479], [-18.059, -25.142, 15.286], [-14.677, -29.506, 18.427], [-14.682, -27.511, 20.05], [-13.574, -27.251, 15.284], [-16.5, -26.306, 18.7], [-16.526, -24.356, 20.389], [-14.802, -24.089, 15.282], [-18.37, -23.221, 18.996], [-18.407, -21.142, 20.517], [-15.996, -20.936, 15.284], [-20.254, -20.146, 19.023], [-20.275, -17.943, 20.355], [-17.205, -17.772, 15.284], [-12.794, -26.261, 18.824], [-12.899, -24.309, 20.502], [-10.344, -26.193, 15.27], [-14.69, -23.167, 19.044], [-14.786, -21.109, 20.592], [-11.545, -23.033, 15.278], [-16.586, -20.083, 19.056], [-16.665, -17.905, 20.431], [-12.758, -19.872, 15.276], [-18.454, -16.969, 18.83], [-18.485, -14.745, 20.124], [-18.411, -14.613, 15.28], [-11.049, -23.209, 19.089], [-11.084, -21.116, 20.59], [-8.302, -21.977, 15.293], [-12.941, -20.113, 19.106], [-12.96, -17.913, 20.445], [-9.495, -18.82, 15.293], [-14.812, -16.981, 18.912], [-14.772, -14.744, 20.185], [-13.96, -16.716, 15.268], [-16.606, -13.744, 18.681], [-16.539, -11.601, 20.1], [-15.196, -13.538, 15.262], [-11.163, -17.058, 18.808], [-11.105, -14.795, 20.032], [-10.722, -15.654, 15.288], [-12.979, -13.883, 18.539], [-12.828, -11.674, 19.852], [-11.946, -12.488, 15.282], [-9.283, -13.78, 18.525], [-9.26, -11.621, 19.918], [-8.694, -11.432, 15.285], [-0.353, 0.165, 14.521], [-6.856, -1.937, 14.529], [-2.397, -4.05, 14.533], [-8.898, -6.154, 14.53], [-4.433, -8.264, 14.52], [-10.927, -10.375, 14.582], [-6.451, -12.493, 14.52], [-12.944, -14.603, 14.546], [-8.472, -16.717, 14.539], [-10.133, -2.985, 14.524], [-5.671, -5.089, 14.524], [-1.205, -7.202, 14.547], [-7.704, -9.312, 14.529], [-3.228, -11.423, 14.533], [-9.715, -13.541, 14.565], [-5.246, -15.654, 14.52], [-11.744, -17.76, 14.538], [-3.628, -0.877, 14.533], [-6.049, -17.873, 12.779], [-8.891, -0.984, 12.777], [-4.431, -3.09, 12.785], [-10.932, -5.207, 12.781], [-6.465, -7.313, 12.774], [-1.992, -9.422, 12.786], [-8.501, -11.54, 12.784], [-4.012, -13.649, 12.772], [-10.518, -15.755, 12.787], [-1.595, -1.834, 12.781], [-8.097, -3.937, 12.778], [-3.63, -6.045, 12.78], [-10.13, -8.163, 12.786], [-5.667, -10.266, 12.768], [-12.145, -12.377, 12.786], [-7.687, -14.496, 12.782], [-3.212, -16.6, 12.774], [-9.711, -18.712, 12.786], [-8.123, -16.883, 11.298], [-3.655, -18.993, 11.298], [-6.498, -2.11, 11.298], [-2.031, -4.221, 11.298], [-8.529, -6.331, 11.298], [-4.061, -8.441, 11.298], [-10.56, -10.552, 11.298], [-6.092, -12.662, 11.298], [-12.59, -14.772, 11.298], [-3.994, -0.703, 11.298], [-10.492, -2.814, 11.298], [-6.024, -4.924, 11.298], [-1.557, -7.034, 11.298], [-8.055, -9.145, 11.298], [-3.588, -11.255, 11.298], [-10.086, -13.365, 11.298], [-5.618, -15.476, 11.298], [-12.116, -17.586, 11.298], [-10.356, -15.828, 9.87], [-5.889, -17.938, 9.87], [-8.732, -1.055, 9.87], [-4.264, -3.166, 9.87], [-10.762, -5.276, 9.87], [-6.295, -7.386, 9.87], [-1.828, -9.496, 9.87], [-8.326, -11.607, 9.87], [-3.858, -13.717, 9.87], [-9.883, -18.641, 9.87], [-1.76, -1.759, 9.87], [-8.258, -3.869, 9.87], [-3.791, -5.979, 9.87], [-10.289, -8.09, 9.87], [-5.821, -10.2, 9.87], [-12.319, -12.31, 9.87], [-7.852, -14.421, 9.87], [-3.384, -16.531, 9.87], [-12.59, -14.772, 8.428], [-8.123, -16.883, 8.428], [-3.655, -18.993, 8.428], [-6.498, -2.11, 8.428], [-2.031, -4.221, 8.428], [-8.529, -6.331, 8.428], [-4.061, -8.441, 8.428], [-10.56, -10.552, 8.428], [-6.092, -12.662, 8.428], [-12.116, -17.586, 8.428], [-3.994, -0.703, 8.428], [-10.492, -2.814, 8.428], [-6.024, -4.924, 8.428], [-1.557, -7.034, 8.428], [-8.055, -9.145, 8.428], [-3.588, -11.255, 8.428], [-10.086, -13.365, 8.428], [-5.618, -15.476, 8.428], [-3.858, -13.717, 7.07], [-10.356, -15.828, 7.07], [-5.889, -17.938, 7.07], [-8.732, -1.055, 7.07], [-4.264, -3.166, 7.07], [-10.762, -5.276, 7.07], [-6.295, -7.386, 7.07], [-1.828, -9.496, 7.07], [-8.326, -11.607, 7.07], [-3.384, -16.531, 7.07], [-9.883, -18.641, 7.07], [-1.76, -1.759, 7.07], [-8.258, -3.869, 7.07], [-3.791, -5.979, 7.07], [-10.289, -8.09, 7.07], [-5.821, -10.2, 7.07], [-12.319, -12.31, 7.07], [-7.852, -14.421, 7.07]]}}, {"contact_thickness": "7 planes", "contact_strains": [0.0129, -0.026], "area_A2": 208.27, "weight": 0.5, "values": {"electron_barrier_eV": 0.184, "hole_barrier_eV": 2.279, "work_function_of_slab_underside_eV": 3.28, "vacuum_level_change_on_adding_sheet_eV": 1.891, "rigid_work_of_separation_J_per_m2": 10.481, "spacing_between_outer_planes_A": 0.742}, "largest_force_eV_per_A": 0.034, "structure_from_learned_potential": {"cell_A": [[-10.966, 0.0, 0.0], [-3.655, -18.993, 0.0], [0.0, 0.0, 29.034]], "symbols": ["Sn", "S", "S", "Sn", "S", "S", "Sn", "S", "S", "Sn", "S", "S", "Sn", "S", "S", "Sn", "S", "S", "Sn", "S", "S", "Sn", "S", "S", "Sn", "S", "S", "Sn", "S", "S", "Sn", "S", "S", "Sn", "S", "S", "Sn", "S", "S", "Sn", "S", "S", "Sn", "S", "S", "Sn", "S", "S", "Sn", "S", "S", "Sn", "S", "S", "Ti", "Ti", "Ti", "Ti", "Ti", "Ti", "Ti", "Ti", "Ti", "Ti", "Ti", "Ti", "Ti", "Ti", "Ti", "Ti", "Ti", "Ti", "Ti", "Ti", "Ti", "Ti", "Ti", "Ti", "Ti", "Ti", "Ti", "Ti", "Ti", "Ti", "Ti", "Ti", "Ti", "Ti", "Ti", "Ti", "Ti", "Ti", "Ti", "Ti", "Ti", "Ti", "Ti", "Ti", "Ti", "Ti", "Ti", "Ti", "Ti", "Ti", "Ti", "Ti", "Ti", "Ti", "Ti", "Ti", "Ti", "Ti", "Ti", "Ti", "Ti", "Ti", "Ti", "Ti", "Ti", "Ti", "Ti", "Ti", "Ti", "Ti", "Ti", "Ti", "Ti", "Ti", "Ti", "Ti", "Ti", "Ti", "Ti", "Ti", "Ti", "Ti", "Ti", "Ti", "Ti", "Ti", "Ti", "Ti", "Ti", "Ti", "Ti", "Ti", "Ti", "Ti", "Ti", "Ti", "Ti", "Ti", "Ti", "Ti", "Ti", "Ti", "Ti", "Ti", "Ti", "Ti", "Ti", "Ti", "Ti", "Ti", "Ti", "Ti", "Ti", "Ti", "Ti", "Ti", "Ti", "Ti", "Ti", "Ti", "Ti", "Ti", "Ti", "Ti", "Ti", "Ti"], "positions_A": [[-21.251, -19.095, 20.452], [-21.264, -16.955, 21.878], [-20.462, -18.816, 16.699], [-17.652, -19.138, 20.391], [-17.609, -16.96, 21.756], [-17.203, -17.758, 16.722], [-19.478, -15.996, 20.294], [-19.378, -13.814, 21.646], [-18.456, -14.588, 16.745], [-13.959, -19.077, 20.357], [-13.988, -16.965, 21.826], [-13.959, -16.701, 16.73], [-15.767, -15.916, 20.305], [-15.778, -13.798, 21.756], [-15.188, -13.521, 16.748], [-17.531, -12.721, 20.231], [-17.56, -10.657, 21.754], [-16.423, -10.346, 16.737], [-19.366, -9.561, 20.307], [-19.367, -7.49, 21.82], [-17.62, -7.196, 16.702], [-12.124, -15.896, 20.42], [-12.078, -13.788, 21.892], [-10.726, -15.649, 16.72], [-13.875, -12.67, 20.442], [-13.892, -10.632, 22.006], [-11.968, -12.462, 16.721], [-15.635, -9.509, 20.494], [-15.743, -7.455, 22.034], [-13.172, -9.298, 16.728], [-17.484, -6.393, 20.467], [-17.623, -4.292, 21.937], [-14.382, -6.133, 16.713], [-10.322, -12.748, 20.317], [-10.184, -10.658, 21.805], [-8.713, -11.41, 16.735], [-12.098, -9.547, 20.51], [-12.02, -7.471, 22.018], [-9.937, -8.238, 16.725], [-13.886, -6.41, 20.604], [-13.912, -4.276, 22.026], [-11.112, -5.089, 16.734], [-15.744, -3.252, 20.539], [-15.779, -1.114, 21.961], [-12.323, -1.93, 16.717], [-10.286, -6.451, 20.42], [-10.274, -4.312, 21.837], [-7.854, -4.036, 16.693], [-12.161, -3.293, 20.426], [-12.119, -1.137, 21.826], [-9.059, -0.881, 16.702], [-8.438, -3.259, 20.393], [-8.505, -1.144, 21.853], [-4.603, -2.986, 16.701], [-0.316, 0.173, 15.951], [-6.807, -1.948, 15.926], [-2.353, -4.041, 15.944], [-8.866, -6.15, 15.953], [-4.404, -8.258, 15.956], [-10.916, -10.365, 15.956], [-6.448, -12.478, 16.013], [-12.936, -14.587, 15.969], [-8.461, -16.71, 15.976], [-10.121, -2.97, 15.946], [-5.653, -5.077, 15.95], [-1.212, -7.168, 15.954], [-7.719, -9.287, 15.971], [-3.254, -11.388, 15.961], [-9.743, -13.51, 15.978], [-5.262, -15.625, 15.99], [-11.751, -17.743, 15.945], [-3.619, -0.856, 15.957], [-6.002, -17.87, 14.244], [-8.832, -0.999, 14.225], [-4.369, -3.104, 14.228], [-10.884, -5.209, 14.243], [-6.418, -7.326, 14.238], [-1.958, -9.423, 14.245], [-8.448, -11.55, 14.255], [-3.991, -13.651, 14.257], [-10.471, -15.755, 14.247], [-1.632, -1.808, 14.234], [-8.126, -3.943, 14.236], [-3.668, -6.04, 14.232], [-10.173, -8.143, 14.24], [-5.705, -10.271, 14.257], [-12.203, -12.364, 14.243], [-7.719, -14.475, 14.262], [-3.261, -16.578, 14.248], [-9.753, -18.688, 14.228], [-8.123, -16.883, 12.793], [-3.655, -18.993, 12.793], [-6.498, -2.11, 12.793], [-2.031, -4.221, 12.793], [-8.529, -6.331, 12.793], [-4.061, -8.441, 12.793], [-10.56, -10.552, 12.793], [-6.092, -12.662, 12.793], [-12.59, -14.772, 12.793], [-3.994, -0.703, 12.793], [-10.492, -2.814, 12.793], [-6.024, -4.924, 12.793], [-1.557, -7.034, 12.793], [-8.055, -9.145, 12.793], [-3.588, -11.255, 12.793], [-10.086, -13.365, 12.793], [-5.618, -15.476, 12.793], [-12.116, -17.586, 12.793], [-10.356, -15.828, 11.341], [-5.889, -17.938, 11.341], [-8.732, -1.055, 11.341], [-4.264, -3.166, 11.341], [-10.762, -5.276, 11.341], [-6.295, -7.386, 11.341], [-1.828, -9.496, 11.341], [-8.326, -11.607, 11.341], [-3.858, -13.717, 11.341], [-9.883, -18.641, 11.341], [-1.76, -1.759, 11.341], [-8.258, -3.869, 11.341], [-3.791, -5.979, 11.341], [-10.289, -8.09, 11.341], [-5.821, -10.2, 11.341], [-12.319, -12.31, 11.341], [-7.852, -14.421, 11.341], [-3.384, -16.531, 11.341], [-12.59, -14.772, 9.811], [-8.123, -16.883, 9.811], [-3.655, -18.993, 9.811], [-6.498, -2.11, 9.811], [-2.031, -4.221, 9.811], [-8.529, -6.331, 9.811], [-4.061, -8.441, 9.811], [-10.56, -10.552, 9.811], [-6.092, -12.662, 9.811], [-12.116, -17.586, 9.811], [-3.994, -0.703, 9.811], [-10.492, -2.814, 9.811], [-6.024, -4.924, 9.811], [-1.557, -7.034, 9.811], [-8.055, -9.145, 9.811], [-3.588, -11.255, 9.811], [-10.086, -13.365, 9.811], [-5.618, -15.476, 9.811], [-3.858, -13.717, 8.346], [-10.356, -15.828, 8.346], [-5.889, -17.938, 8.346], [-8.732, -1.055, 8.346], [-4.264, -3.166, 8.346], [-10.762, -5.276, 8.346], [-6.295, -7.386, 8.346], [-1.828, -9.496, 8.346], [-8.326, -11.607, 8.346], [-3.384, -16.531, 8.346], [-9.883, -18.641, 8.346], [-1.76, -1.759, 8.346], [-8.258, -3.869, 8.346], [-3.791, -5.979, 8.346], [-10.289, -8.09, 8.346], [-5.821, -10.2, 8.346], [-12.319, -12.31, 8.346], [-7.852, -14.421, 8.346], [-6.092, -12.662, 7.0], [-12.59, -14.772, 7.0], [-8.123, -16.883, 7.0], [-3.655, -18.993, 7.0], [-6.498, -2.11, 7.0], [-2.031, -4.221, 7.0], [-8.529, -6.331, 7.0], [-4.061, -8.441, 7.0], [-10.56, -10.552, 7.0], [-5.618, -15.476, 7.0], [-12.116, -17.586, 7.0], [-3.994, -0.703, 7.0], [-10.492, -2.814, 7.0], [-6.024, -4.924, 7.0], [-1.557, -7.034, 7.0], [-8.055, -9.145, 7.0], [-3.588, -11.255, 7.0], [-10.086, -13.365, 7.0]]}, "structure_after_dft": {"cell_A": [[-10.966, 0.0, 0.0], [-3.655, -18.993, 0.0], [0.0, 0.0, 29.034]], "symbols": ["Sn", "S", "S", "Sn", "S", "S", "Sn", "S", "S", "Sn", "S", "S", "Sn", "S", "S", "Sn", "S", "S", "Sn", "S", "S", "Sn", "S", "S", "Sn", "S", "S", "Sn", "S", "S", "Sn", "S", "S", "Sn", "S", "S", "Sn", "S", "S", "Sn", "S", "S", "Sn", "S", "S", "Sn", "S", "S", "Sn", "S", "S", "Sn", "S", "S", "Ti", "Ti", "Ti", "Ti", "Ti", "Ti", "Ti", "Ti", "Ti", "Ti", "Ti", "Ti", "Ti", "Ti", "Ti", "Ti", "Ti", "Ti", "Ti", "Ti", "Ti", "Ti", "Ti", "Ti", "Ti", "Ti", "Ti", "Ti", "Ti", "Ti", "Ti", "Ti", "Ti", "Ti", "Ti", "Ti", "Ti", "Ti", "Ti", "Ti", "Ti", "Ti", "Ti", "Ti", "Ti", "Ti", "Ti", "Ti", "Ti", "Ti", "Ti", "Ti", "Ti", "Ti", "Ti", "Ti", "Ti", "Ti", "Ti", "Ti", "Ti", "Ti", "Ti", "Ti", "Ti", "Ti", "Ti", "Ti", "Ti", "Ti", "Ti", "Ti", "Ti", "Ti", "Ti", "Ti", "Ti", "Ti", "Ti", "Ti", "Ti", "Ti", "Ti", "Ti", "Ti", "Ti", "Ti", "Ti", "Ti", "Ti", "Ti", "Ti", "Ti", "Ti", "Ti", "Ti", "Ti", "Ti", "Ti", "Ti", "Ti", "Ti", "Ti", "Ti", "Ti", "Ti", "Ti", "Ti", "Ti", "Ti", "Ti", "Ti", "Ti", "Ti", "Ti", "Ti", "Ti", "Ti", "Ti", "Ti", "Ti", "Ti", "Ti", "Ti", "Ti", "Ti"], "positions_A": [[-21.32, -19.158, 20.37], [-21.269, -16.915, 21.634], [-20.46, -18.826, 16.75], [-17.668, -19.235, 20.258], [-17.609, -16.966, 21.475], [-17.22, -17.763, 16.771], [-19.48, -16.055, 19.979], [-19.328, -13.849, 21.298], [-18.445, -14.597, 16.764], [-13.994, -19.136, 20.296], [-14.022, -16.91, 21.589], [-13.944, -16.723, 16.76], [-15.78, -15.938, 19.985], [-15.762, -13.789, 21.394], [-15.192, -13.542, 16.765], [-17.513, -12.666, 19.9], [-17.532, -10.686, 21.545], [-16.418, -10.369, 16.764], [-19.338, -9.478, 20.177], [-19.377, -7.53, 21.868], [-17.644, -7.207, 16.766], [-12.144, -15.914, 20.14], [-12.065, -13.774, 21.562], [-10.731, -15.648, 16.742], [-13.854, -12.618, 20.121], [-13.876, -10.64, 21.765], [-11.958, -12.483, 16.74], [-15.641, -9.441, 20.32], [-15.747, -7.483, 21.993], [-13.189, -9.31, 16.752], [-17.536, -6.344, 20.528], [-17.635, -4.282, 22.07], [-14.388, -6.151, 16.762], [-10.277, -12.74, 20.008], [-10.153, -10.702, 21.582], [-8.727, -11.419, 16.764], [-12.057, -9.508, 20.324], [-12.032, -7.512, 21.956], [-9.936, -8.26, 16.772], [-13.899, -6.391, 20.569], [-13.932, -4.292, 22.062], [-11.144, -5.095, 16.776], [-15.791, -3.297, 20.575], [-15.808, -1.089, 21.902], [-12.337, -1.938, 16.776], [-10.254, -6.393, 20.473], [-10.294, -4.316, 21.998], [-7.872, -4.055, 16.767], [-12.136, -3.326, 20.493], [-12.163, -1.118, 21.817], [-9.083, -0.89, 16.764], [-8.473, -3.261, 20.534], [-8.551, -1.078, 21.901], [-4.636, -2.989, 16.759], [-0.349, 0.165, 16.023], [-6.85, -1.947, 16.007], [-2.388, -4.048, 16.016], [-8.894, -6.162, 16.02], [-4.43, -8.265, 16.013], [-10.931, -10.375, 16.006], [-6.458, -12.486, 16.06], [-12.95, -14.604, 16.003], [-8.476, -16.714, 16.033], [-10.127, -2.988, 16.019], [-5.666, -5.095, 16.01], [-1.204, -7.199, 16.01], [-7.705, -9.312, 16.032], [-3.238, -11.421, 16.011], [-9.728, -13.533, 16.018], [-5.249, -15.65, 16.047], [-11.745, -17.764, 16.003], [-3.623, -0.877, 16.026], [-6.059, -17.864, 14.269], [-8.899, -0.99, 14.26], [-4.431, -3.092, 14.26], [-10.936, -5.198, 14.268], [-6.472, -7.315, 14.264], [-2.004, -9.42, 14.256], [-8.499, -11.53, 14.267], [-4.041, -13.649, 14.264], [-10.518, -15.758, 14.253], [-1.581, -1.833, 14.269], [-8.086, -3.948, 14.264], [-3.622, -6.048, 14.26], [-10.12, -8.159, 14.264], [-5.657, -10.274, 14.266], [-12.159, -12.376, 14.249], [-7.672, -14.489, 14.268], [-3.213, -16.609, 14.262], [-9.702, -18.713, 14.257], [-8.123, -16.883, 12.772], [-3.655, -18.993, 12.772], [-6.498, -2.11, 12.772], [-2.031, -4.221, 12.772], [-8.529, -6.331, 12.772], [-4.061, -8.441, 12.772], [-10.56, -10.552, 12.772], [-6.092, -12.662, 12.772], [-12.59, -14.772, 12.772], [-3.994, -0.703, 12.772], [-10.492, -2.814, 12.772], [-6.024, -4.924, 12.772], [-1.557, -7.034, 12.772], [-8.055, -9.145, 12.772], [-3.588, -11.255, 12.772], [-10.086, -13.365, 12.772], [-5.618, -15.476, 12.772], [-12.116, -17.586, 12.772], [-10.356, -15.828, 11.335], [-5.889, -17.938, 11.335], [-8.732, -1.055, 11.335], [-4.264, -3.166, 11.335], [-10.762, -5.276, 11.335], [-6.295, -7.386, 11.335], [-1.828, -9.496, 11.335], [-8.326, -11.607, 11.335], [-3.858, -13.717, 11.335], [-9.883, -18.641, 11.335], [-1.76, -1.759, 11.335], [-8.258, -3.869, 11.335], [-3.791, -5.979, 11.335], [-10.289, -8.09, 11.335], [-5.821, -10.2, 11.335], [-12.319, -12.31, 11.335], [-7.852, -14.421, 11.335], [-3.384, -16.531, 11.335], [-12.59, -14.772, 9.873], [-8.123, -16.883, 9.873], [-3.655, -18.993, 9.873], [-6.498, -2.11, 9.873], [-2.031, -4.221, 9.873], [-8.529, -6.331, 9.873], [-4.061, -8.441, 9.873], [-10.56, -10.552, 9.873], [-6.092, -12.662, 9.873], [-12.116, -17.586, 9.873], [-3.994, -0.703, 9.873], [-10.492, -2.814, 9.873], [-6.024, -4.924, 9.873], [-1.557, -7.034, 9.873], [-8.055, -9.145, 9.873], [-3.588, -11.255, 9.873], [-10.086, -13.365, 9.873], [-5.618, -15.476, 9.873], [-3.858, -13.717, 8.426], [-10.356, -15.828, 8.426], [-5.889, -17.938, 8.426], [-8.732, -1.055, 8.426], [-4.264, -3.166, 8.426], [-10.762, -5.276, 8.426], [-6.295, -7.386, 8.426], [-1.828, -9.496, 8.426], [-8.326, -11.607, 8.426], [-3.384, -16.531, 8.426], [-9.883, -18.641, 8.426], [-1.76, -1.759, 8.426], [-8.258, -3.869, 8.426], [-3.791, -5.979, 8.426], [-10.289, -8.09, 8.426], [-5.821, -10.2, 8.426], [-12.319, -12.31, 8.426], [-7.852, -14.421, 8.426], [-6.092, -12.662, 7.06], [-12.59, -14.772, 7.06], [-8.123, -16.883, 7.06], [-3.655, -18.993, 7.06], [-6.498, -2.11, 7.06], [-2.031, -4.221, 7.06], [-8.529, -6.331, 7.06], [-4.061, -8.441, 7.06], [-10.56, -10.552, 7.06], [-5.618, -15.476, 7.06], [-12.116, -17.586, 7.06], [-3.994, -0.703, 7.06], [-10.492, -2.814, 7.06], [-6.024, -4.924, 7.06], [-1.557, -7.034, 7.06], [-8.055, -9.145, 7.06], [-3.588, -11.255, 7.06], [-10.086, -13.365, 7.06]]}}], "notes_on_the_results": {"notes": ["in the slab's own method the sheet's conduction edge lies at −0.05 eV from the Fermi level, so with 0.1 eV of smearing electrons enter that band and hold the Fermi level there; the electron barrier uses HSE06's edge with its spin–orbit shift, which lies at +0.23 eV from that one", "a bond in the sheet has changed by over 10%, so the barriers only say where the free sheet's edges would lie"]}, "run_times": ["starting structure from the learned potential PET-MAD, 2 runs (162 to 180 atoms): 195 to 262 s each on 16 vCPUs (AMD EPYC).", "r²SCAN+rVV10 relaxation in our DFT code, 2 runs (162 to 180 atoms): 955 to 2,076 s each on 60 vCPUs (AMD EPYC).", "r²SCAN+rVV10 single point in our DFT code, 2 runs (162 to 180 atoms): 235 to 446 s each on 60 vCPUs (AMD EPYC).", "r²SCAN+rVV10 single points on the whole and its two parts in our DFT code, 2 runs (162 to 180 atoms): 517 to 867 s each on 60 vCPUs (AMD EPYC)."]}